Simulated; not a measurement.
{"film": "Ir", "face": "Ir(100)", "precursor": "Ir(MeCp)(cod)", "co_reactants": ["H2O"], "abbreviations": {"MeCpH": "1-methylcyclopentadiene, C6H8", "MeCp": "methylcyclopentadienyl, C6H7", "cod": "1,5-cyclooctadiene, C8H12"}, "about": "A calculated cycle of thermal atomic layer deposition (ALD), in growth on one face of the film itself, so it says nothing of nucleation on another material. Its values are calculated, and use a measurement only where they say so. The precursor and the process may never have been tried, and volatility wasn't calculated. * marks an adsorbed species, (g) a gas and (s) a solid. Formulas show which atoms are joined, and no multiple bonds.", "caveat": "In rev-vdW-DF2's tests of this slab with Cl, CO and an adatom, a finer k-mesh than the energies' moved an energy of adsorption by up to 0.009 eV (0.5%), a wider cell (where the site was the same) by 0.02 eV (0.9%), and more held layers by 0.06 eV (3.3%), where the percentages are of those energies' mean size. This face is as it was cut. A real clean Ir(100) takes on a denser, nearly hexagonal top layer, which many adsorbates undo, and which wasn't calculated.", "series": ["Thermal ALD on Ir(100) with H2O, in which the metal's precursor changes", "Thermal ALD on Ir(100) from Ir(MeCp)(cod), in which the co-reactant changes", "Thermal ALD from Ir(MeCp)(cod) and H2O, in which the film or its face changes"], "conditions": "Ir(MeCp)(cod) at 10 Pa for 2 s, then H2O at 100 Pa for 10 s, each followed by 5 s in vacuum.", "method": {"slab": "The slab was cut from the crystal at rev-vdW-DF2's lattice (a = 3.859 Å), and is 7.7 Å thick, with its lowest 60% of atoms held. In rev-vdW-DF2 its surface energy is 22% above that of the lowest face that was tried, (111).", "dft": "Plane-wave PAW DFT in our DFT code. Each adsorbed fragment and each step was calculated alone on a slab about 11 to 14 Å wide. Learned potentials proposed poses and paths, and rev-vdW-DF2 gave the structures and the adsorbates' harmonic vibrations. r²SCAN+rVV10, optB88-vdW and RPBE are single points on those. optB88-vdW is close kin to rev-vdW-DF2, so their agreement shows little. RPBE has no dispersion, and can leave a molecule unbound on those structures, which acts as a false barrier to its landing, so its kinetics means little for bulky precursors.", "network": "The steps were listed by rule: the loss of each ligand, the scissions of small fragments, chosen transfers of H and of ligands, and the ways to volatile products. A step outside that list may be faster. A metal complex or silane that any of our cycles doses is taken only in the pose in which it lands, even where a step makes it on the face. Some have a form that is lower by 0.2 to about 2 eV, so such a step can be far too slow. A larger ligand breaks down only by the one or two routes that a rough search with the learned potential PET-MAD found easiest, and takes H in one order. That choice matters: for one Ru precursor, adding other cycles' carbon fragments cut the growth 7 to 600 times, and the precursor's own deposition thousands of times.", "rates": "Harmonic transition-state theory, on the adsorbates' own modes less a saddle's lowest, with those under 50 cm⁻¹ raised to that, and ideal gases with their full entropy. There's no tunnelling, and equivalent paths count once. Diffusion and a molecule's landing in its adsorbed state are assumed to have no barrier. An atom joins or leaves a solid, with no barrier, as a bare adatom. On a flat face a lone one usually lies well above the solid, so the last ligand may leave more easily at a real step or island. A metal atom can also do so with one of the face's O, as at a kink, and in a further run with one halogen. Either can give etching, which may or may not be real. Where DFT's layers of a compound film's own elements, or of Al or Zn, gather into islands, atoms also pass straight between those and the solids, which can speed etching as well as growth, though a step's values are a lone adatom's. Other atoms first have to leave theirs.", "simulation": "Our own mean-field rate equations, with 15 sites a nm² and nothing fitted to measurements, ran from the clean face for up to 100 cycles. Residues can go on building up for thousands, so even a growth that isn't marked as still changing may later fall, or stop. By-products never return, one with a metal, Si or B but no C or H leaves no faster than its vapour pressure in that functional allows (where it isn't also a reactant, and the calculated solids and 100 Pa of O2 can make it up; RPBE's is often many powers of ten above the others', and can give false etching), and the face keeps its structure. In a cycle, residues stay on top and block the face, and a solid that their chemical potentials favour is only noted. The precursor was also run by itself, on the steps that all its cycles on this face share, and once more with its metal's carbides, nitrides, oxides and phosphides free to grow and one atomic layer of the film within reach. Any carbon of its own can also become graphite, with no barrier, in a third such run, and in no other. In those three its own O, and its N except on a nitride, are crowded as its other fragments are. No other solid has a surface of its own, so the model can miss the growth of an oxide that ends a real window. The cycles ended sooner only where they repeated exactly, or were very slow to integrate. Any others are marked as still changing if their deposit varied by over 5% plus 0.005 atoms a nm² in the last 30, unless they swing. A swing's mean can depend on the time steps. Bare foreign adatoms that are under 1e-20 a site name no solid, unless the face also holds islands of them, or bare carbon chains.", "crowding": "A fragment's binding weakens as in DFT's layers of it, or of one with the same two or more atoms other than H, and steeply beyond the densest, which a small cell can make too sharp for a large ligand. Any other, and NH3, is raised by the layer's spreading pressure times its van der Waals footprint, and if it's volatile by at most its binding. Any attraction in DFT's layers is left out, unless single atoms gather into islands. A gas with a calculated vapour pressure counts as volatile above 1e-4 Pa, a sharp switch that can itself start or stop the growth. Only this cycle's own layers lend their curves, so another cycle on this face may crowd the same fragment differently. A molecule that may lie on top of the layer takes almost no room, so one that evaporates slowly can pile up past a layer. A metal complex's saddle is raised as its reactants are, and any other by the mean of its two sides. There are no hydrogen bonds between unlike species, so NH3 and H2O are hindered too much. In 5678 of our rev-vdW-DF2 calculations of a fragment or a saddle in a layer of another, made after this rule was chosen, the mean rise was 0.52 eV, and 0.80 eV by this rule, whose mean error was 0.50 eV (77% of the rises' mean size). 40% of those layers were of O, CO, Cl or F, and 75% on pure metals. A full layer can jam, since a step's products need their whole size in it, which can give a false lack of growth. Growth can be very sensitive to those sizes: making one residue 7% smaller cut one cycle's a hundredfold, and giving fragments that differ only in H their own sizes, in place of one, moved some onsets by over 200 K, in several functionals alike. The model also assumes that H crowds only H, that bare metal atoms crowd only each other, that a co-reactant's own O, N, halogen, Si, B, Al or Zn species crowd only each other (but for O beside a halide or oxide precursor), and that all the rest crowd each other. In DFT's layers those groups do crowd each other. The assumption stands in for a real layer's defects and for reactions on top of it, so the groups' amounts can add up to more than a real face holds. One further run has a single group. Where a layer was calculated in two cells, and its lone fragment binds more strongly in the wider one than in the narrower, that gain is left out, as is any smaller repulsion."}, "checks_against_measurements": ["This model missed our pass mark against published processes (70% of each outcome right, and temperatures within 50 K, better than guessing their median and 75% in order). So did an earlier version, whose cases guided its changes. It ran at its own doses, on flat faces, and is fitted to no case, but wasn't built blind to any. Growth counted, self-limited or not, at any temperature that the paper tried, unless one foreign solid stayed favoured. The figures are rev-vdW-DF2's. Its new cases are too few for a pass. Of 6 processes that grew the metal, it grew it in 3, but all of those are just old cases with one more dose. In 6 that grew an oxide or a nitride, it grew no metal, but nothing else either. For 7 precursors, its temperatures of decomposition were a mean 219 K from the published ones (42% of the absolute temperature; +162 K with its sign), or 120 K (23%; +40 K) if their carbon can become graphite, against 85 K for guessing their median. Many of the published ones are only upper bounds, and one is disputed. On the old cases, which are no test of the changes, it grew the metal in 19 of the 24 that did (RPBE in 4, and rev-vdW-DF2 in 2 if every adsorbate crowds every other), and wrongly in 3 of the 11 that didn't. It was off by 78 K (16%; +58 K) in 18 lowest reported temperatures of growth, against 47 K for guessing, and by 267 K (50%; +255 K) in 8 of decomposition, or 126 K (24%; +37 K) with graphite, against 86 K. Temperatures outside 50 to 650 °C count as those ends, and without graphite 9 of the 15 precursors didn't decompose below 650 °C. Most of the processes that grew the metal burn the ligands of Ru, Rh or Ir, and none confirms the model's growth from a chloride, or of a silicide or an aluminide.", "The model also missed our pass mark on published processes for Co, Cu, Ni, Pt, W and four nitrides, with no silicide or aluminide among them. They were listed beforehand, but the model was then changed after runs on closely related cycles, and a few weren't calculated. In rev-vdW-DF2 it grew the metal in 13 of 15 that did (7 if every adsorbate crowds every other, and 4 in RPBE), though two of those were only a Cu precursor's own decomposition. The count stayed at 13 until more of nitrogen's steps were added, which made it 14, but that came after these results had been seen, so the gain is no test. It grew the metal in just 2 of 12 more that had been set aside as poorer tests. It grew a conducting nitride in 2 of 10 that did, and only from 450 °C. Of 28 that gave an oxide, another nitride or nothing, it wrongly grew the conductor in 11 (4 with that crowding), and nothing in 14. With O₂ or O₃ as the only co-reactant, all 12 processes of Co, Cu, Ni and W really gave oxides, but it gave the metal in 7. It was off by a mean 122 K (23% of the absolute temperature; +89 K with its sign) in 11 lowest reported temperatures of growth, most of all on the nitrides, against 79 K for guessing their median. In 11 temperatures of decomposition, many only bounds and none on Cu or Ni, it was off by 264 K (51%; +264 K), or 135 K (26%; +84 K) with graphite, against 66 K. Those figures count as 650 °C the 2 that didn't grow below that, and the 7 that didn't decompose (1 with graphite).", "Against the tabulated enthalpies of 26 whole reactions of 12 precursors (halides, carbonyls and RuO₄), for each molecule of precursor, the mean absolute error was 1.57 eV (47% of the mean size) in rev-vdW-DF2, 1.59 (47%) in r²SCAN+rVV10, 1.94 (57%) in optB88-vdW and 1.76 (52%) in RPBE. Every one was too far uphill in every method, so the methods' spread doesn't show this error. VASP repeated three of them in all but RPBE, and was a further 0.05 to 0.36 eV uphill (2% to 13% of the error). In rev-vdW-DF2, 93 differences between them of over 0.3 eV (5.1 on average) were 15% off, and 95% had the right sign. So rev-vdW-DF2 missed our pass mark (0.5 eV and 15%). For 3 that burn two precursors' ligands, the mean absolute error was 5.53 eV (8.9% of the mean size) in rev-vdW-DF2, 4.46 (7.1%) in r²SCAN+rVV10, 5.67 (9.1%) in optB88-vdW and 4.88 (7.8%) in RPBE. So rev-vdW-DF2 missed our pass mark (the same).", "Against 15 barriers of small molecules on Ru, Rh, Ir and NiAl, derived from measurements (three are those of functionals that match molecular beams, one of them RPBE), the mean absolute error was 0.41 eV (46% of the mean size) in rev-vdW-DF2, 0.50 (55%) in r²SCAN+rVV10, 0.35 (39%) in optB88-vdW and 0.16 (18%) in RPBE. On average rev-vdW-DF2 put the 7 from the gas 0.56 eV (77%) too low, the 5 splittings on the surface 0.29 eV (31%) too low and the 3 recombinations 0.28 eV (22%) too high. In rev-vdW-DF2, 29 differences between them of over 0.2 eV (0.87 on average) were 58% off, and 86% had the right sign. So rev-vdW-DF2 missed our pass mark (0.2 eV and 25%, with differences under 50% off and 85% right in sign). RPBE met it. Trends between faces are barely tested. No measured case had a halogen, a precursor or a large ligand, or was on Mo or a silicide.", "Against 9 binding energies of H, O and small molecules on Ru, Rh and Ir, derived from measurements, the mean absolute error was 0.33 eV (29% of the mean size) in rev-vdW-DF2, 0.49 (43%) in r²SCAN+rVV10, 0.33 (29%) in optB88-vdW and 0.29 (25%) in RPBE. In rev-vdW-DF2, all of them were too strong. RPBE's error is mostly that of NH₃ and two alkanes, which it binds too weakly or not at all. In rev-vdW-DF2, 7 differences between them of over 0.2 eV (0.61 on average) were 25% off, and 100% had the right sign. So rev-vdW-DF2 missed our pass mark (0.2 eV and 25%, with differences under 50% off and 85% right in sign). Trends between faces are barely tested. No measured case had a halogen, a precursor or a large ligand, or was on Mo or a compound."], "this_network": {"fragments": 98, "steps": {"with a saddle": 125, "with no saddle on their lowest proposed path": 2, "with an estimated top": 5, "dropped, since a fragment of theirs falls apart by itself": 1, "left out for want of a value": 1}, "layers": 12, "left_out": ["C2H5* → CH3* + CH2*"]}, "how_steps_are_given": "Each functional's list is the reaction energy and the barrier (electronic, in eV), and log10 of the rate constant per second at 200, 300 and 400 °C. All are for the bare face, and count from reactants that lie apart, so crowding changes them. A rate is the constant times each reactant's coverage, and a landing's is for one site at its dose's pressure. The bonds and the prefactor are rev-vdW-DF2's, and the prefactor goes with the electronic barrier at 300 °C. The lists of fastest steps rank only scissions, chosen transfers and desorption, and not additions or most other reverse steps, which may be faster.", "cycle": {"simulation": "rev-vdW-DF2's at 350 °C", "outcome": "self-limited growth", "its last cycle's balance for each Ir atom, to two figures, without traces but with side reactions, which an endless supply of gas can make huge": "Ir(MeCp)(cod)(g) + 28 H2O(g) → Ir(s) + 14 CO2(g) + 38 H2(g)", "route": "One closed route along that cycle's net flows, for one unit of Ir. Others run beside it, so its net reaction needn't be the balance.", "net": {"reaction": "Ir(MeCp)(cod)(g) + 28 H2O(g) → Ir(s) + 14 CO2(g) + 75/2 H2(g)", "electronic energy, and free energy at 200, 300 and 400 °C with each gas at 1 bar, in eV": {"rev-vdW-DF2": [12.97, -5.37, -7.81, -10.36], "r²SCAN+rVV10": [15.96, -2.39, -4.83, -7.38], "optB88-vdW": [11.43, -6.92, -9.36, -11.9], "RPBE": [11.41, -6.94, -9.38, -11.92]}, "agreement": "The functionals agree on the sign at 300 °C, where they differ by up to 4.55 eV, or 58% of its mean size.", "by_other_methods": {"about": "Enthalpy at 298 K, partly from measurement. The gases and the solid's free atoms are in each method, in Gaussians, with rev-vdW-DF2's vibrations. The atoms condense by their elements' measured enthalpies of sublimation (CRC Handbook, 2000), and a compound forms from its elements in rev-vdW-DF2. It has no spin–orbit coupling, whose lowering of a heavy atom would put deposition further downhill. No rate or simulation uses it. Against the tabulated enthalpies of 12 reductions of gaseous halides and oxides by H₂, the mean absolute error was 0.46 eV (20% of the mean size) in ωB97M-V, 0.55 (23%) in ωB97M(2) and 0.35 (15%) in CCSD(T). So ωB97M-V missed our pass mark (0.5 eV and 15%). On the 26 reactions by which the slabs' methods were checked, the mean absolute error was 0.72 eV (21% of the mean size) in ωB97M-V, 0.85 (25%) in ωB97M(2) and 0.32 (9.4%) in CCSD(T). On the 3 that burn ligands, the mean absolute error was 1.68 eV (2.7% of the mean size) in ωB97M-V, 1.68 (2.7%) in ωB97M(2) and 0.32 (2.1%) in CCSD(T) (on the 1 that gave a value). No scored case had Rh or Ir.", "enthalpy_at_25_°C_eV": {"CCSD(T)": 12.3, "ωB97M-V": 12.12, "ωB97M(2)": 11.87}}}, "doses": [{"dose": "Ir(MeCp)(cod)", "sum": "Ir(MeCp)(cod)(g) → Ir(s) + CCHCHCCCHCHC* + 3/2 CCHCC* + 27/4 H2(g)", "steps": [{"step": "Ir(MeCp)(cod)(g) → Ir(MeCp)(cod)*", "rev-vdW-DF2": [-1.7, 0.0, 3.6, 3.6, 3.5], "r²SCAN+rVV10": [-2.11, 0.0, 3.6, 3.6, 3.5], "optB88-vdW": [-1.71, 0.0, 3.6, 3.6, 3.5], "RPBE": [0.1, 0.1, -2.6, -2.3, -2.1]}, {"step": "Ir(MeCp)(cod)* → Ir(cod)* + (MeCp)*", "note": "Its top isn't a converged saddle, but is held where a learned potential's was.", "rev-vdW-DF2": [-4.06, 0.15, 11.5, 11.7, 11.8], "r²SCAN+rVV10": [-4.36, 0.11, 11.9, 12.0, 12.1], "optB88-vdW": [-4.0, 0.19, 11.0, 11.3, 11.5], "RPBE": [-3.33, 0.23, 10.6, 11.0, 11.2], "log10_prefactor": 13.0}, {"step": "Ir(cod)* → Ir(cyclo[CCH2CH2CHCHCH2CH2CH])* + H*", "rev-vdW-DF2": [-0.24, 0.55, 8.3, 9.1, 9.6], "r²SCAN+rVV10": [-0.46, 0.46, 9.3, 9.9, 10.3], "optB88-vdW": [-0.04, 0.7, 6.7, 7.7, 8.4], "RPBE": [0.33, 0.92, 4.4, 5.8, 6.8], "bonds_at_the_saddle": "C–H 1.43 Å", "log10_prefactor": 13.9}, {"step": "Ir(cyclo[CCH2CH2CHCHCH2CH2CH])* → Ir* + cyclo[CCH2CH2CHCHCH2CH2CH]*", "note": "In DFT further bonds parted beyond its top.", "rev-vdW-DF2": [0.47, 2.0, 3.9, 5.3], "r²SCAN+rVV10": [0.46, 1.11, 2.6, 4.5, 5.7], "optB88-vdW": [0.44, 1.26, 1.0, 3.1, 4.6], "RPBE": [0.76, 1.67, -3.3, -0.5, 1.6], "bonds_at_the_saddle": "Ir–C 2.31 Å", "log10_prefactor": 14.2}, {"step": "cyclo[CCH2CH2CHCHCH2CH2CH]* → cyclo[CCCH2CH2CHCHCH2CH2]* + H*", "rev-vdW-DF2": [-0.8, 0.12, 12.7, 12.8, 12.8], "r²SCAN+rVV10": [-0.87, 0.08, 13.0, 13.0, 13.1], "optB88-vdW": [-0.7, 0.16, 12.2, 12.4, 12.5], "RPBE": [-0.66, 0.16, 12.2, 12.3, 12.5], "bonds_at_the_saddle": "C–H 1.45 Å", "log10_prefactor": 13.8}, {"step": "cyclo[CCCH2CH2CHCHCH2CH2]* → cyclo[CCCH2CH2CCHCH2CH2]* + H*", "rev-vdW-DF2": [-0.44, 0.19, 11.9, 12.1, 12.3], "r²SCAN+rVV10": [-0.63, 0.16, 12.3, 12.4, 12.5], "optB88-vdW": [-0.42, 0.26, 11.2, 11.6, 11.8], "RPBE": [-0.45, 0.26, 11.2, 11.5, 11.8], "bonds_at_the_saddle": "C–H 1.53 Å", "log10_prefactor": 13.8}, {"step": "cyclo[CCCH2CH2CCHCH2CH2]* → cyclo[CCCH2CH2CCCH2CH2]* + H*", "rev-vdW-DF2": [-0.57, 0.11, 12.9, 12.9, 12.9], "r²SCAN+rVV10": [-0.53, 0.2, 11.9, 12.1, 12.2], "optB88-vdW": [-0.5, 0.18, 12.1, 12.2, 12.4], "RPBE": [-0.44, 0.22, 11.7, 11.9, 12.1], "bonds_at_the_saddle": "C–H 1.46 Å", "log10_prefactor": 13.9}, {"step": "cyclo[CCCH2CH2CCCH2CH2]* → cyclo[CCCH2CH2CCCH2CH]* + H*", "rev-vdW-DF2": [-0.18, 0.83, 6.0, 7.3, 8.2], "r²SCAN+rVV10": [-0.3, 0.66, 7.8, 8.8, 9.4], "optB88-vdW": [-0.1, 0.91, 5.2, 6.6, 7.6], "RPBE": [-0.09, 0.88, 5.4, 6.8, 7.8], "bonds_at_the_saddle": "C–H 1.55 Å", "log10_prefactor": 14.6}, {"step": "cyclo[CCCH2CH2CCCH2CH]* → cyclo[CCCH2CH2CCCHCH]* + H*", "rev-vdW-DF2": [-0.14, 1.13, 3.8, 5.6, 6.9], "r²SCAN+rVV10": [-0.26, 1.06, 4.6, 6.3, 7.5], "optB88-vdW": [-0.09, 3.3, 5.2, 6.6], "RPBE": [-0.09, 1.17, 3.4, 5.3, 6.6], "bonds_at_the_saddle": "C–H 1.55 Å", "log10_prefactor": 15.6}, {"step": "cyclo[CCCH2CH2CCCHCH]* → cyclo[CCCH2CHCCCHCH]* + H*", "rev-vdW-DF2": [-0.08, 0.92, 4.6, 6.1, 7.1], "r²SCAN+rVV10": [-0.2, 0.89, 4.9, 6.3, 7.3], "optB88-vdW": [0.0, 1.01, 3.6, 5.3, 6.4], "RPBE": [0.04, 1.05, 3.3, 5.0, 6.2], "bonds_at_the_saddle": "C–H 1.35 Å", "log10_prefactor": 14.2}, {"step": "cyclo[CCCH2CHCCCHCH]* → CCH2CHCCCHCHC*", "rev-vdW-DF2": [-0.76, 1.25, 1.0, 3.2, 4.8], "r²SCAN+rVV10": [-0.9, 1.35, -0.1, 2.3, 4.0], "optB88-vdW": [-0.79, 1.19, 1.7, 3.8, 5.3], "RPBE": [-0.77, 1.22, 1.3, 3.5, 5.1], "bonds_at_the_saddle": "C–C 2.02 Å", "log10_prefactor": 14.2}, {"step": "CCH2CHCCCHCHC* → CCHCHCCCHCHC* + H*", "rev-vdW-DF2": [-0.18, 0.79, 6.2, 7.4, 8.3], "r²SCAN+rVV10": [-0.28, 0.78, 6.3, 7.5, 8.4], "optB88-vdW": [-0.1, 0.87, 5.3, 6.7, 7.7], "RPBE": [-0.06, 0.89, 5.1, 6.5, 7.5], "bonds_at_the_saddle": "C–H 1.47 Å", "log10_prefactor": 14.4}, {"step": "(MeCp)* → cyclo[C(CH2)CHCHCHCH]* + H*", "rev-vdW-DF2": [-0.45, 0.55, 7.6, 8.5, 9.1], "r²SCAN+rVV10": [-0.57, 0.52, 8.0, 8.8, 9.3], "optB88-vdW": [-0.39, 0.62, 6.8, 7.8, 8.5], "RPBE": [-0.3, 0.67, 6.3, 7.4, 8.2], "bonds_at_the_saddle": "C–H 1.31 Å", "log10_prefactor": 13.3}, {"step": "cyclo[C(CH2)CHCHCHCH]* → cyclo[C(CH)CHCHCHCH]* + H*", "rev-vdW-DF2": [0.1, 0.78, 6.2, 7.4, 8.2], "r²SCAN+rVV10": [0.04, 0.77, 6.3, 7.4, 8.3], "optB88-vdW": [0.23, 0.91, 4.8, 6.2, 7.2], "RPBE": [0.24, 0.91, 4.8, 6.2, 7.2], "bonds_at_the_saddle": "C–H 1.53 Å", "log10_prefactor": 14.2}, {"step": "cyclo[C(CH)CHCHCHCH]* → CHCHCHCHCCH*", "rev-vdW-DF2": [-0.37, 0.8, 5.0, 6.4, 7.4], "r²SCAN+rVV10": [-0.49, 0.8, 5.0, 6.5, 7.5], "optB88-vdW": [-0.37, 0.82, 4.7, 6.2, 7.3], "RPBE": [-0.37, 0.81, 4.9, 6.3, 7.4], "bonds_at_the_saddle": "C–C 1.97 Å", "log10_prefactor": 13.5}, {"step": "CHCHCHCHCCH* → CHCHCCHCCH* + H*", "rev-vdW-DF2": [-0.09, 0.67, 7.7, 8.7, 9.4], "r²SCAN+rVV10": [-0.19, 0.64, 8.1, 9.0, 9.7], "optB88-vdW": [-0.01, 0.78, 6.6, 7.8, 8.7], "RPBE": [-0.01, 0.75, 6.9, 8.0, 8.8], "bonds_at_the_saddle": "C–H 1.39 Å", "log10_prefactor": 14.6}, {"step": "CHCHCCHCCH* → CHCHCCHCC* + H*", "rev-vdW-DF2": [0.18, 0.94, 4.5, 6.1, 7.2], "r²SCAN+rVV10": [0.07, 0.92, 4.7, 6.2, 7.3], "optB88-vdW": [0.25, 1.0, 3.9, 5.5, 6.7], "RPBE": [0.23, 0.98, 4.1, 5.7, 6.9], "bonds_at_the_saddle": "C–H 1.48 Å", "log10_prefactor": 14.3}, {"step": "CHCHCCHCC* → CCHCC* + C2H2*", "rev-vdW-DF2": [0.06, 1.3, -0.1, 2.2, 3.9], "r²SCAN+rVV10": [0.03, 1.33, -0.4, 2.0, 3.6], "optB88-vdW": [0.06, 1.31, -0.2, 2.1, 3.8], "RPBE": [0.02, 1.31, -0.2, 2.1, 3.8], "bonds_at_the_saddle": "C–C 2.07 Å", "log10_prefactor": 13.6}, {"step": "C2H2* → CHC* + H*", "rev-vdW-DF2": [0.21, 0.94, 4.5, 6.1, 7.2], "r²SCAN+rVV10": [0.11, 0.92, 4.7, 6.2, 7.3], "optB88-vdW": [0.27, 1.0, 3.9, 5.6, 6.8], "RPBE": [0.26, 0.98, 4.1, 5.7, 6.9], "bonds_at_the_saddle": "C–H 1.47 Å", "log10_prefactor": 14.3}, {"step": "2 CHC* → CHCCHC*", "times": "1/2", "rev-vdW-DF2": [0.23, 1.59, -4.1, -1.1, 1.0], "r²SCAN+rVV10": [0.32, 1.7, -5.3, -2.1, 0.1], "optB88-vdW": [0.22, 1.63, -4.5, -1.5, 0.7], "RPBE": [0.25, 1.61, -4.2, -1.2, 0.9], "bonds_at_the_saddle": "C–C 1.84 Å", "log10_prefactor": 12.9}, {"step": "CHCCHC* → CCHCC* + H*", "times": "1/2", "rev-vdW-DF2": [0.35, 1.05, 3.3, 5.0, 6.3], "r²SCAN+rVV10": [0.25, 1.02, 3.5, 5.3, 6.5], "optB88-vdW": [0.39, 1.09, 2.9, 4.7, 6.0], "RPBE": [0.42, 1.11, 2.6, 4.5, 5.8], "bonds_at_the_saddle": "C–H 1.51 Å", "log10_prefactor": 14.2}, {"step": "2 H* → H2*, with no saddle by assumption", "times": "27/4", "note": "Many starts of H2* fell apart as they relaxed on the learned potential PET-MAD, so the simulation lets it split and rejoin with no saddle, beside any path that has one. DFT didn't test that.", "reaction_energy_eV": {"rev-vdW-DF2": 1.24, "r²SCAN+rVV10": 1.51, "optB88-vdW": 1.13, "RPBE": 1.04}}, {"step": "H2* → H2(g)", "times": "27/4", "rev-vdW-DF2": [0.05, 0.05, 11.7, 11.6, 11.6], "r²SCAN+rVV10": [0.07, 0.07, 11.5, 11.5, 11.4], "optB88-vdW": [0.06, 0.06, 11.5, 11.5, 11.5], "RPBE": [-0.03, 0.0, 12.6, 12.3, 12.2], "log10_prefactor": 12.1}, {"step": "Ir* → Ir(s)", "reaction_energy_eV": {"rev-vdW-DF2": -0.85, "r²SCAN+rVV10": -0.91, "optB88-vdW": -0.74, "RPBE": -0.7}}]}, {"dose": "H2O", "sum": "CCHCHCCCHCHC* + 3/2 CCHCC* + 28 H2O(g) → 14 CO2(g) + 123/4 H2(g)", "steps": [{"step": "CCHCHCCCHCHC* → CHCHCCCHCHC* + C*", "rev-vdW-DF2": [-0.45, 1.45, -1.2, 1.4, 3.2], "r²SCAN+rVV10": [-0.53, 1.59, -2.7, 0.2, 2.2], "optB88-vdW": [-0.36, 1.48, -1.5, 1.2, 3.0], "RPBE": [-0.43, 1.39, -0.5, 2.0, 3.7], "bonds_at_the_saddle": "C–C 2.02 Å", "log10_prefactor": 14.2}, {"step": "CHCHCCCHCHC* → CCHCHCC* + C2H2*", "rev-vdW-DF2": [-0.05, 1.35, -0.7, 1.7, 3.4], "r²SCAN+rVV10": [-0.14, 1.39, -1.1, 1.4, 3.2], "optB88-vdW": [-0.06, 1.36, -0.9, 1.6, 3.3], "RPBE": [-0.1, 1.36, -0.9, 1.6, 3.3], "bonds_at_the_saddle": "C–C 2.02 Å", "log10_prefactor": 13.6}, {"step": "CCHCHCC* → CCHCHC* + C*", "rev-vdW-DF2": [-0.43, 1.38, -0.4, 2.0, 3.8], "r²SCAN+rVV10": [-0.5, 1.5, -1.7, 1.0, 2.9], "optB88-vdW": [-0.3, 1.49, -1.6, 1.1, 3.0], "RPBE": [-0.45, 1.35, -0.1, 2.3, 4.0], "bonds_at_the_saddle": "C–C 1.87 Å", "log10_prefactor": 14.2}, {"step": "CCHCHC* → 2 CHC*", "rev-vdW-DF2": [-0.29, 1.3, 0.1, 2.4, 4.0], "r²SCAN+rVV10": [-0.35, 1.35, -0.5, 1.9, 3.6], "optB88-vdW": [-0.3, 1.29, 0.2, 2.5, 4.1], "RPBE": [-0.27, 1.37, -0.6, 1.8, 3.5], "bonds_at_the_saddle": "C–C 2.00 Å", "log10_prefactor": 13.9}, {"step": "C2H2* → 2 CH*", "rev-vdW-DF2": [-0.46, 1.28, 0.3, 2.6, 4.2], "r²SCAN+rVV10": [-0.61, 1.28, 0.4, 2.7, 4.3], "optB88-vdW": [-0.34, 1.27, 0.4, 2.7, 4.3], "RPBE": [-0.44, 1.28, 0.3, 2.6, 4.2], "bonds_at_the_saddle": "C–C 2.02 Å", "log10_prefactor": 13.9}, {"step": "H2O(g) → H2O*", "times": "28", "rev-vdW-DF2": [-0.56, 0.0, 5.3, 5.2, 5.2], "r²SCAN+rVV10": [-0.72, 0.0, 5.3, 5.2, 5.2], "optB88-vdW": [-0.56, 0.0, 5.3, 5.2, 5.2], "RPBE": [-0.14, 0.0, 4.3, 4.3, 4.3]}, {"step": "CHC* → CH* + C*", "times": "5", "rev-vdW-DF2": [-0.58, 1.35, -0.8, 1.6, 3.3], "r²SCAN+rVV10": [-0.71, 1.35, -0.9, 1.6, 3.3], "optB88-vdW": [-0.47, 1.4, -1.4, 1.1, 2.9], "RPBE": [-0.56, 1.35, -0.8, 1.6, 3.3], "bonds_at_the_saddle": "C–C 1.95 Å", "log10_prefactor": 13.5}, {"step": "CHCCHC* → 2 CHC*", "times": "3/2", "rev-vdW-DF2": [-0.23, 1.36, -0.3, 2.1, 3.9], "r²SCAN+rVV10": [-0.32, 1.38, -0.5, 1.9, 3.7], "optB88-vdW": [-0.22, 1.4, -0.8, 1.7, 3.5], "RPBE": [-0.25, 1.36, -0.3, 2.1, 3.9], "bonds_at_the_saddle": "C–C 1.84 Å", "log10_prefactor": 14.1}, {"step": "CO2* → CO2(g)", "times": "14", "rev-vdW-DF2": [0.3, 0.3, 13.0, 13.1, 13.1], "r²SCAN+rVV10": [0.59, 0.59, 10.5, 11.6, 12.3], "optB88-vdW": [0.24, 0.24, 13.0, 13.1, 13.1], "RPBE": [-0.64, 0.0, 13.0, 13.1, 13.1], "log10_prefactor": 15.7}, {"step": "HCO* → CO* + H*", "times": "14", "rev-vdW-DF2": [-0.87, 0.71, 7.1, 8.4, 9.3], "r²SCAN+rVV10": [-0.95, 0.84, 5.7, 7.2, 8.3], "optB88-vdW": [-0.91, 0.65, 7.7, 8.9, 9.7], "RPBE": [-1.19, 0.41, 10.3, 11.0, 11.5], "bonds_at_the_saddle": "C–H 1.17 Å", "log10_prefactor": 14.6}, {"step": "CCHCC* + H* → CHCCHC*", "times": "3/2", "rev-vdW-DF2": [-0.35, 0.7, 5.6, 6.9, 7.8], "r²SCAN+rVV10": [-0.25, 0.77, 4.8, 6.2, 7.3], "optB88-vdW": [-0.39, 0.7, 5.6, 6.9, 7.8], "RPBE": [-0.42, 0.69, 5.7, 7.0, 7.9], "bonds_at_the_saddle": "C–H 1.51 Å", "log10_prefactor": 13.0}, {"step": "C* + H* → CH*", "times": "7", "rev-vdW-DF2": [-0.09, 0.95, 3.2, 4.9, 6.2], "r²SCAN+rVV10": [-0.01, 1.04, 2.1, 4.1, 5.5], "optB88-vdW": [-0.13, 0.96, 3.1, 4.9, 6.1], "RPBE": [-0.14, 0.94, 3.3, 5.0, 6.2], "bonds_at_the_saddle": "C–H 1.46 Å", "log10_prefactor": 13.3}, {"step": "2 H* → H2*, with no saddle by assumption", "times": "123/4", "values": "as above"}, {"step": "H2* → H2(g)", "times": "123/4", "values": "as above"}, {"step": "CO* + O* → CO2*", "times": "14", "rev-vdW-DF2": [0.86, 0.95, 2.3, 4.0, 5.2], "r²SCAN+rVV10": [0.84, 1.04, 1.4, 3.3, 4.6], "optB88-vdW": [0.95, 1.0, 1.4, 3.2, 4.5], "RPBE": [1.14, 1.14, -0.6, 1.6, 3.1], "bonds_at_the_saddle": "C–O 1.71 Å", "log10_prefactor": 12.4}, {"step": "H2O* + O* → 2 OH*", "times": "28", "rev-vdW-DF2": [-0.47, 0.0, 13.0, 13.1, 13.1], "r²SCAN+rVV10": [-0.59, 0.0, 13.0, 13.1, 13.1], "optB88-vdW": [-0.47, 0.0, 13.0, 13.1, 13.0], "RPBE": [-0.35, 0.0, 12.8, 12.4, 12.2], "bonds_at_the_saddle": "O–H 1.22 Å, H–O 1.22 Å", "log10_prefactor": 13.1}, {"step": "OH* → H* + O*", "times": "56", "rev-vdW-DF2": [0.02, 0.84, 6.2, 7.4, 8.3], "r²SCAN+rVV10": [0.02, 0.94, 5.1, 6.5, 7.5], "optB88-vdW": [0.04, 0.9, 5.6, 6.9, 7.9], "RPBE": [0.07, 0.91, 5.4, 6.8, 7.7], "bonds_at_the_saddle": "O–H 1.40 Å", "log10_prefactor": 14.8}, {"step": "CH* + O* → HCO*", "times": "14", "rev-vdW-DF2": [0.26, 0.91, 2.9, 4.6, 5.8], "r²SCAN+rVV10": [0.32, 1.0, 1.9, 3.8, 5.1], "optB88-vdW": [0.23, 0.84, 3.7, 5.2, 6.3], "RPBE": [0.28, 0.93, 2.7, 4.4, 5.7], "bonds_at_the_saddle": "C–O 1.99 Å", "log10_prefactor": 12.6}]}]}, "competing_reactions": {"fastest_steps_of_each_reactant_and_ligand": {"Ir(MeCp)(cod)*": [{"step": "Ir(MeCp)(cod)* → Ir(cod)* + (MeCp)*", "values": "as above"}, {"step": "Ir(MeCp)(cod)* + H* → Ir(cod)* + MeCpH*", "note": "Its top isn't a converged saddle, but is held where a learned potential's was.", "rev-vdW-DF2": [-3.34, 0.08, 11.2, 11.3, 11.4], "r²SCAN+rVV10": [-3.5, 0.03, 11.8, 11.7, 11.7], "optB88-vdW": [-3.34, 0.14, 10.6, 10.8, 10.9], "RPBE": [-2.68, 0.18, 10.2, 10.4, 10.6], "log10_prefactor": 12.0}, {"step": "Ir(MeCp)(cod)* → Ir(cyclo[CCH2CH2CHCHCH2CH2CH])(MeCp)* + H*", "rev-vdW-DF2": [-3.46, 0.65, 8.1, 9.0, 9.6], "r²SCAN+rVV10": [-3.86, 0.58, 8.7, 9.5, 10.1], "optB88-vdW": [-3.24, 0.67, 7.9, 8.8, 9.5], "RPBE": [-2.0, 0.94, 5.0, 6.4, 7.5], "bonds_at_the_saddle": "C–H 1.56 Å", "log10_prefactor": 14.7}, {"step": "Ir(MeCp)(cod)* → Ir(MeCp)(cod)(g)", "rev-vdW-DF2": [1.7, 1.7, 0.1, 3.2, 5.3], "r²SCAN+rVV10": [2.11, 2.11, -4.2, -0.4, 2.3], "optB88-vdW": [1.71, 1.71, 0.0, 3.1, 5.2], "RPBE": [-0.1, 0.0, 13.0, 13.1, 13.1], "log10_prefactor": 18.1}], "H2O*": [{"step": "H2O* + O* → 2 OH*", "values": "as above"}, {"step": "H2O* → H2O(g)", "rev-vdW-DF2": [0.56, 0.56, 9.5, 10.3, 10.9], "r²SCAN+rVV10": [0.72, 0.72, 7.8, 9.0, 9.7], "optB88-vdW": [0.56, 0.56, 9.5, 10.3, 10.9], "RPBE": [0.14, 0.14, 13.0, 13.1, 13.1], "log10_prefactor": 15.3}, {"step": "H2O* → OH* + H*", "rev-vdW-DF2": [-0.44, 0.7, 6.1, 7.1, 7.8], "r²SCAN+rVV10": [-0.57, 0.77, 5.3, 6.5, 7.2], "optB88-vdW": [-0.43, 0.71, 5.9, 7.0, 7.7], "RPBE": [-0.27, 0.77, 5.3, 6.4, 7.2], "bonds_at_the_saddle": "O–H 1.46 Å", "log10_prefactor": 13.2}], "(MeCp)*": [{"step": "(MeCp)* → cyclo[C(CH2)CHCHCHCH]* + H*", "values": "as above"}], "cod*": [{"step": "cod* → cyclo[CH2CH2CHCHCH2CHCHCH]* + H*", "rev-vdW-DF2": [-0.71, 0.35, 9.4, 10.0, 10.4], "r²SCAN+rVV10": [-0.87, 0.33, 9.7, 10.2, 10.6], "optB88-vdW": [-0.64, 0.4, 8.9, 9.6, 10.0], "RPBE": [-0.58, 0.43, 8.6, 9.3, 9.8], "bonds_at_the_saddle": "C–H 1.18 Å", "log10_prefactor": 13.1}, {"step": "cod* → cyclo[CCH2CH2CHCHCH2CH2CH]* + H*", "rev-vdW-DF2": [-0.25, 0.53, 9.2, 9.9, 10.5], "r²SCAN+rVV10": [-0.43, 0.51, 9.4, 10.1, 10.6], "optB88-vdW": [-0.1, 0.6, 8.5, 9.3, 9.9], "RPBE": [-0.06, 0.6, 8.5, 9.4, 10.0], "bonds_at_the_saddle": "C–H 1.51 Å", "log10_prefactor": 14.6}, {"step": "cod* → cod(g)", "rev-vdW-DF2": [2.84, 2.84, -11.4, -6.1, -2.4], "r²SCAN+rVV10": [3.3, 3.3, -16.3, -10.1, -5.8], "optB88-vdW": [2.72, 2.72, -10.1, -5.0, -1.5], "RPBE": [0.82, 0.82, 10.1, 11.7, 12.7], "log10_prefactor": 18.9}]}, "the_precursor_alone": {"about": "One dose and purge of the precursor on the clean face at 400 °C, in rev-vdW-DF2's simulation.", "gases_given_off_less_taken_up_per_nm2": {"H2(g)": 8.7, "Ir(MeCp)(cod)(g)": -1.2}, "left_on_each_nm2": {"CCHCC*": 1.9, "C*": 1.6, "CCHCHCCCHCHC*": 0.86, "CCHCHCC*": 0.16}, "one_of_its_routes": "Ir(MeCp)(cod)(g) → Ir(s) + CCHCHCCCHCHC* + 3/2 CCHCC* + 27/4 H2(g)", "steps": [{"step": "Ir(MeCp)(cod)(g) → Ir(MeCp)(cod)*", "values": "as above"}, {"step": "Ir(MeCp)(cod)* → Ir(cod)* + (MeCp)*", "values": "as above"}, {"step": "Ir(cod)* → Ir(cyclo[CCH2CH2CHCHCH2CH2CH])* + H*", "values": "as above"}, {"step": "Ir(cyclo[CCH2CH2CHCHCH2CH2CH])* → Ir* + cyclo[CCH2CH2CHCHCH2CH2CH]*", "values": "as above"}, {"step": "cyclo[CCH2CH2CHCHCH2CH2CH]* → cyclo[CCCH2CH2CHCHCH2CH2]* + H*", "values": "as above"}, {"step": "cyclo[CCCH2CH2CHCHCH2CH2]* → cyclo[CCCH2CH2CCHCH2CH2]* + H*", "values": "as above"}, {"step": "cyclo[CCCH2CH2CCHCH2CH2]* → cyclo[CCCH2CH2CCCH2CH2]* + H*", "values": "as above"}, {"step": "cyclo[CCCH2CH2CCCH2CH2]* → cyclo[CCCH2CH2CCCH2CH]* + H*", "values": "as above"}, {"step": "cyclo[CCCH2CH2CCCH2CH]* → cyclo[CCCH2CH2CCCHCH]* + H*", "values": "as above"}, {"step": "cyclo[CCCH2CH2CCCHCH]* → cyclo[CCCH2CHCCCHCH]* + H*", "values": "as above"}, {"step": "cyclo[CCCH2CHCCCHCH]* → CCH2CHCCCHCHC*", "values": "as above"}, {"step": "CCH2CHCCCHCHC* → CCHCHCCCHCHC* + H*", "values": "as above"}, {"step": "(MeCp)* → cyclo[C(CH2)CHCHCHCH]* + H*", "values": "as above"}, {"step": "cyclo[C(CH2)CHCHCHCH]* → cyclo[C(CH)CHCHCHCH]* + H*", "values": "as above"}, {"step": "cyclo[C(CH)CHCHCHCH]* → CHCHCHCHCCH*", "values": "as above"}, {"step": "CHCHCHCHCCH* → CHCHCCHCCH* + H*", "values": "as above"}, {"step": "CHCHCCHCCH* → CHCHCCHCC* + H*", "values": "as above"}, {"step": "CHCHCCHCC* → CCHCC* + C2H2*", "values": "as above"}, {"step": "C2H2* → CHC* + H*", "values": "as above"}, {"step": "CHC* → C2* + H*", "times": "1/2", "rev-vdW-DF2": [0.73, 1.34, 0.0, 2.3, 3.9], "r²SCAN+rVV10": [0.7, 1.37, -0.4, 2.0, 3.7], "optB88-vdW": [0.73, 1.35, -0.1, 2.2, 3.9], "RPBE": [0.8, 1.4, -0.7, 1.7, 3.4], "bonds_at_the_saddle": "C–H 1.58 Å", "log10_prefactor": 14.1}, {"step": "CHC* + C2* → CCHCC*", "times": "1/2", "rev-vdW-DF2": [-0.15, 1.32, -1.1, 1.3, 3.0], "r²SCAN+rVV10": [-0.13, 1.36, -1.7, 0.9, 2.7], "optB88-vdW": [-0.12, 1.32, -1.2, 1.3, 3.0], "RPBE": [-0.13, 1.35, -1.6, 1.0, 2.8], "bonds_at_the_saddle": "C–C 2.11 Å", "log10_prefactor": 12.9}, {"step": "2 H* → H2*, with no saddle by assumption", "times": "27/4", "values": "as above"}, {"step": "H2* → H2(g)", "times": "27/4", "values": "as above"}, {"step": "Ir* → Ir(s)", "values": "as above"}]}, "by_thermodynamics": {"about": "Each reactant's most favourable overall reaction by itself or with the film, whatever its rate, among the calculated solids and this network's gases, by rev-vdW-DF2's free energy at 300 °C.", "Ir(MeCp)(cod)": {"reaction": "Ir(MeCp)(cod)(g) → Ir(s) + 37/4 C(s) + 19/4 CH4(g)", "electronic energy, and free energy at 200, 300 and 400 °C with each gas at 1 bar, in eV": {"rev-vdW-DF2": [-5.68, -8.34, -8.84, -9.31], "r²SCAN+rVV10": [-5.86, -8.53, -9.02, -9.5], "optB88-vdW": [-5.87, -8.53, -9.03, -9.5], "RPBE": [-5.0, -7.67, -8.16, -8.64]}, "agreement": "The functionals agree on the sign at 300 °C, where they differ by up to 0.87 eV, or 10% of its mean size."}, "H2O": "none"}, "decomposition_in_the_gas": {"method": "Single points in Gaussian bases in our DFT code, on PBE0-D3(BJ) structures, for the single steps that a search with the learned potential OrbMol-v2 found likeliest. Saddles have transition-state theory's rates, and bonds that break without one a ceiling, from rejoining at every collision. The rates are for 10 Pa of the vapour in 100 Pa of N2, and are forward ones alone, so less is lost where the products rejoin. Surfaces, chains and routes of several steps aren't counted, and can be far faster. Against 5 measured rates of silanes' and aluminium alkyls' eliminations at high pressure, the rates were off by a mean factor of 18.1 in ωB97M-V, 19.8 in PBE0-D3(BJ) and 86.0 in r²SCAN-D4. As free-energy barriers, in ωB97M-V, 8 differences between them of over 0.2 eV (0.68 on average) were 29% off, and 100% had the right sign. So ωB97M-V missed our pass mark (tenfold, with differences under 50% off and 85% right in sign). No transition metal's rate was checked, nor the slowing at low pressure. These rates aren't in the simulation.", "Ir(MeCp)(cod)": {"fastest_at_400_°C": "Ir(MeCp)(cod) → Ir(cyclo[CH2CH2CHCHCH2CHCHCH])(MeCp) + H", "doubts": ["A cyclic diene can pass its hydrogens to the metal and on to another ligand, or lose them as H2, in several steps, which the total lacks."], "log10 of a ceiling on the calculated channels' forward rate per second at 200, 300 and 400 °C": {"ωB97M-V": [-23.8, -17.2, -12.4], "PBE0-D3(BJ)": [-21.4, -15.3, -10.9], "r²SCAN-D4": [-20.0, -14.2, -10.0], "ωB97M(2)": [-23.6, -16.8, -12.2]}}, "H2O": {"fastest_at_400_°C": "H2O → OH + H", "log10 of a ceiling on the calculated channels' forward rate per second at 200, 300 and 400 °C": {"ωB97M-V": [-45.4, -36.0, -29.4], "PBE0-D3(BJ)": [-44.1, -35.0, -28.5], "r²SCAN-D4": [-44.1, -34.9, -28.5], "ωB97M(2)": [-45.7, -36.3, -29.6], "CCSD(T)": [-45.7, -36.3, -29.6]}}}}, "simulated_growth": {"about": "Simulated every 25 °C. Growth is the metal's atoms a nm² in the last cycle, and counts from 0.15. It's unlimited, as in chemical vapour deposition, if it's over 30 or if a dose of the precursor by itself still deposits over a quarter as much after 200 to 1,900 s of it, on the shared steps, which lack any traps or routes that this cycle's add. That deposit may then still be changing, by tenfold or more. What one reactant deposits otherwise is named at about that share, and etching is a net loss of the metal. Such rates assume an endless supply of gas. Self-limited growth needn't be saturated, since the cycle may clear the residues that stop a reactant by itself. A window is where growth is self-limited, the metal's share of the deposit is within 9 at.% of the film's, the precursor doesn't go on depositing with its residues, and no foreign solid is named. One is named only if it's favoured at the end of every dose (in unlimited growth, of the precursor's), among the elements and the incomplete set of compounds, nearly all binary, that were calculated. The face also has to hold over one atom a nm² of each of its foreign elements, even if only in whole ligands, so a solid may be favoured within a window too. Of several, the one that gains most for each of its atoms is named, though another may be more stable. Where the cycles swing, and no solid passes that test in all of them, one that passes it in over half of them is named. All four functionals put every checked deposition from a halide, a carbonyl or RuO4 too far uphill, by about half of its enthalpy's mean size, so a lack of growth, or etching, may be false even where they agree.", "doubt": "The precursor's carbon has no sink in the model's main runs, so any that stays shuts the face, and limits the growth by assumption. A lack of deposition by the precursor alone, or a window's upper end, is therefore no sign that it's stable. In the other limit, if its carbon can also become graphite with no barrier, which may be too easy, the precursor alone first goes on depositing at 325 °C in rev-vdW-DF2. Only bare C atoms and chains become graphite, so any other fragments can jam the face, and delay that by over 100 K. At 275 °C in rev-vdW-DF2 the cycles don't settle, but swing, and their mean is given. Such swings need the model's uniform layer, and may not be real. Whether rev-vdW-DF2 has a window rests on which adsorbates are assumed to crowd each other.", "rev-vdW-DF2": {"outcomes": {"50 to 250 °C": "no growth of Ir, with solid C favoured", "275 to 650 °C": "self-limited growth"}, "°C": [100, 150, 200, 250, 300, 350, 400], "Ir in a cycle": [0, 0, 0, 0, 1.5, 1.4, 1.3], "Ir from the precursor alone, with no sink for its carbon": [0, 0, 0, 0, 0, 0, 0], "Ir from the precursor alone, if its residues can form solids, and its carbon graphite, with no barrier": [0, 0, 0, 0, 0.0065, 4.0, 73], "where_the_layer_swings_from_cycle_to_cycle_so_that_the_last_ones'_mean_is_given": "275 °C", "C left in broken ligands by its first dose": [20, 22, 22, 21, 21, 20, 17], "at_250_°C_where_the_cycles_give_no_growth": {"left_on_each_nm2": {"O*": 7.6, "CCHCC*": 2.9, "CCHCHC*": 1.0, "CCHCHCCCHCHC*": 0.23}, "most_limiting_step": "The face is still slowly filling with C, of which the doses remove less than they bring."}}, "r²SCAN+rVV10": {"outcomes": {"50 to 275 °C": "no growth of Ir, with solid C favoured", "300 to 650 °C": "self-limited growth"}, "°C": [100, 150, 200, 250, 300, 350, 400], "Ir in a cycle": [0, 0, 0, 0, 1.6, 1.5, 1.5], "Ir from the precursor alone, with no sink for its carbon": [0, 0, 0, 0, 0, 0, 0], "Ir from the precursor alone, if its residues can form solids, and its carbon graphite, with no barrier": [0, 0, 0, 0, 0, 1.8, 2.1], "C left in broken ligands by its first dose": [22, 24, 23, 23, 22, 21, 20], "at_275_°C_where_the_cycles_give_no_growth": {"left_on_each_nm2": {"O*": 7.5, "CCHCC*": 2.3, "CCHCHC*": 1.2, "CCHCHCC*": 0.38}, "most_limiting_step": "None was confirmed. Making CCHCHC* → 2 CHC* ten times faster both ways raises the growth a few cycles later from 0.0015 to 0.032, the most of 3 tried that pile up no residue, but that gain fades. Over the last 20 of 200 more cycles the mean growth is 0.0011 with that haste, and 0.0012 without. No other step was followed so long."}}, "optB88-vdW": {"outcomes": {"50 to 250 °C": "no growth of Ir, with solid C favoured", "275 to 650 °C": "self-limited growth"}, "°C": [100, 150, 200, 250, 300, 350, 400], "Ir in a cycle": [0, 0, 0, 0, 1.5, 1.5, 1.5], "Ir from the precursor alone, with no sink for its carbon": [0, 0, 0, 0, 0, 0, 0], "Ir from the precursor alone, if its residues can form solids, and its carbon graphite, with no barrier": [0, 0, 0, 0, 0.0058, 2.1, 38], "C left in broken ligands by its first dose": [18, 21, 21, 21, 21, 20, 20], "at_250_°C_where_the_cycles_give_no_growth": {"left_on_each_nm2": {"O*": 7.6, "CCHCC*": 2.4, "CCHCHCC*": 0.75, "CCHCHC*": 0.57}, "most_limiting_step": "The face is still slowly filling with C, of which the doses remove less than they bring."}}, "RPBE": {"outcomes": {"50 to 650 °C": "no growth of Ir"}, "°C": [100, 150, 200, 250, 300, 350, 400], "Ir in a cycle": [0, 0, 0, 0, 0, 0, 0], "Ir from the precursor alone, with no sink for its carbon": [0, 0, 0, 0, 0, 0, 0], "Ir from the precursor alone, if its residues can form solids, and its carbon graphite, with no barrier": [0, 0, 0, 0, 0, 0, 0], "C left in broken ligands by its first dose": [0, 0, 0, 0.0079, 0.014, 0.024, 0.038], "at_400_°C_where_the_cycles_give_no_growth": {"left_on_each_nm2": {"O*": 7.4}, "most_limiting_step": "Ir(MeCp)(cod)* → Ir(cod)* + (MeCp)*, in the dose and purge of Ir(MeCp)(cod). Its barrier on the bare face is 0.23 eV. Made ten times faster both ways, it raises the growth a few cycles later from 0.0027 to 0.024, the most of 45 tried that pile up no residue. Over the last 20 of 200 more cycles the mean growth is 0.024 with that haste, and 0.0027 without."}}, "rev-vdW-DF2, if every adsorbate crowds every other": {"50 to 650 °C": "no growth of Ir, with solid C favoured"}}, "one_simulated_cycle": {"about": "Cycle 3 of rev-vdW-DF2's simulation at 350 °C, on each nm². Only the largest amounts are given.", "doses": [{"dose": "Ir(MeCp)(cod)", "gases_given_off_less_taken_up": {"H2O(g)": 7.7, "H2(g)": 2.1, "Ir(MeCp)(cod)(g)": -1.4, "CO2(g)": 0.011, "CO(g)": 0.0075}, "left_after_its_purge": {"CCHCC*": 1.7, "CCHCHCCCHCHC*": 1.4, "C*": 0.68, "CCHCHCC*": 0.21, "CCHCHC*": 0.057}}, {"dose": "H2O", "gases_given_off_less_taken_up": {"H2(g)": 52, "H2O(g)": -48, "CO2(g)": 20, "O2(g)": 0.0064}, "left_after_its_purge": {"O*": 7.7}}]}, "simulated_window_up_to_400_°C": {"rev-vdW-DF2": "275 to 400 °C", "r²SCAN+rVV10": "300 to 400 °C", "optB88-vdW": "275 to 400 °C", "RPBE": "none", "agreement": "The functionals disagree on whether there is one.", "rev-vdW-DF2, if every adsorbate crowds every other": "none", "rev-vdW-DF2, if the steps whose tops weren't found have no barrier": "275 to 400 °C", "what the precursor's own deposition leaves of each window if its carbon can also become graphite with no barrier": {"rev-vdW-DF2": "275 to 300 °C", "r²SCAN+rVV10": "300 to 325 °C", "optB88-vdW": "275 to 300 °C"}, "caveat": "Within rev-vdW-DF2's window, a long dose of the precursor by itself favours solid C. It might go on decomposing on that solid, which the model can't show, so a real window may end far lower.", "solids_within_a_cycle": "At 350 °C rev-vdW-DF2 favours solid C after Ir(MeCp)(cod), by 0.87 eV an atom. The model keeps such atoms on top, for another dose to remove, so a real film may be less pure, or that solid."}}